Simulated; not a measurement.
{"formula": "LaAuSn", "space_group": "P6_3mc", "property": "Seebeck coefficient against doping and temperature", "of": {"carriers": "holes"}, "method": {"name": "Boltzmann equation at a constant relaxation time, on r²SCAN's bands with spin–orbit coupling", "program": "The DFT code and BoltzTraP2 26.3.1", "known_error": "In our tests on six undoped semimetals at 300 K, it had the wrong sign in four, and missed the measured coefficients by 9 to 177 μV/K. In later tests with the DFT code on ScAs and WSi₂, whose bands overlap by over 1 eV, it had the right signs, and missed their small coefficients by up to 7 μV/K. Our only test on a doped crystal whose bands overlap by over 0.1 eV in r²SCAN was Cu₃SbSe₄, which is really a semiconductor, and there it missed measured coefficients by up to 340 μV/K. Our checks add no k-points between the lines that a note describes, so a value can occasionally be off by several times what they show, above all where many bands cross near an edge, as in a supercell."}, "notes": ["Each mass is that of one parabolic band with as many holes and the same conductivity or Seebeck coefficient. Those are of the holes alone, and count the undoped crystal's own among them.", "The values without an axis are for grains of all orientations side by side.", "While one sign of carrier conducts, the coefficient depends on how the relaxation time changes with energy, and not on its length. The second set of values has scattering in proportion to the density of states, which in doped crystals missed measurements by more, nearly always falling short, and sometimes had the wrong sign. Among undoped semimetals it had the measured sign in CoSi, NbP, NbAs, TaAs and ScAs, but on r²SCAN's bands not in Fe₂VAl.", "Doping only moves the Fermi level in the static crystal's bands, which is crude at 10²¹ per cm³. Phonon drag and polarons are left out, and whether the crystal can be so doped or so heated isn't calculated."], "caution": "Some of these results are doubtful; see the notes after them.", "structure": {"cell": {"a": 4.759, "c": 8.074}, "sites": [["La", "2a", 0, 0, 0], ["Au", "2b", "1/3", "2/3", 0.2037], ["Sn", "2b", "1/3", "2/3", 0.7754]], "relaxed_in": "r²SCAN", "starting_structure": "a calculated one from the Materials Project"}, "values": {"net_doping_per_cm3": [1e+18, 1e+19, 1e+20, 1e+21], "seebeck_coefficient_microvolt_per_K": {"300 K": [-23, -20, 9, 24], "600 K": [-15, -12, 13, 47], "900 K": [5, 7, 24, 65]}, "seebeck_coefficient_with_scattering_by_density_of_states_microvolt_per_K": {"300 K": [54, 50, 4, 6], "600 K": [21, 19, 7, 13], "900 K": [28, 27, 24, 16]}, "seebeck_coefficient_by_axis_microvolt_per_K": {"a": {"300 K": [-12, -10, 9, 23], "600 K": [-5, -3, 15, 45], "900 K": [17, 18, 32, 63]}, "c": {"300 K": [-80, -74, 10, 26], "600 K": [-51, -46, 3, 51], "900 K": [-28, -25, 2, 70]}}, "conductivity_over_relaxation_time_1e18_per_ohm_m_s": {"300 K": [13, 13, 14, 57], "600 K": [18, 18, 18, 56], "900 K": [24, 24, 25, 55]}, "conductivity_over_relaxation_time_by_axis_1e18_per_ohm_m_s": {"a": {"300 K": [17, 17, 17, 63], "600 K": [21, 21, 22, 62], "900 K": [27, 27, 28, 60]}, "c": {"300 K": [6.2, 6.1, 5.8, 45], "600 K": [11, 11, 11, 44], "900 K": [18, 18, 18, 43]}}, "undoped_seebeck_coefficient_microvolt_per_K": {"300 K": -23, "600 K": -15, "900 K": 5}, "undoped_seebeck_coefficient_with_scattering_by_density_of_states_microvolt_per_K": {"300 K": 54, "600 K": 21, "900 K": 28}, "undoped_seebeck_coefficient_by_axis_microvolt_per_K": {"a": {"300 K": -12, "600 K": -5, "900 K": 16}, "c": {"300 K": -81, "600 K": -51, "900 K": -28}}, "undoped_conductivity_over_relaxation_time_1e18_per_ohm_m_s": {"300 K": 13, "600 K": 18, "900 K": 24}, "undoped_conductivity_over_relaxation_time_by_axis_1e18_per_ohm_m_s": {"a": {"300 K": 17, "600 K": 21, "900 K": 27}, "c": {"300 K": 6.2, "600 K": 11, "900 K": 18}}, "undoped_carriers_of_each_sign_per_cm3": {"300 K": 9.1e+19, "600 K": 1.6e+20, "900 K": 2.6e+20}, "fermi_level_below_the_valence_band_top_eV": {"300 K": [0.23, 0.23, 0.27, 0.61], "600 K": [0.28, 0.28, 0.31, 0.6], "900 K": [0.32, 0.32, 0.34, 0.59]}, "conductivity_mass_in_electron_masses": {"300 K": [0.23, 0.23, 0.27, 0.49], "600 K": [0.32, 0.32, 0.35, 0.51], "900 K": [0.39, 0.39, 0.41, 0.52]}, "seebeck_mass_in_electron_masses": {"300 K": [0.23, 0.23, 0.22, 0.78], "600 K": [0.34, 0.35, 0.39, 0.79], "900 K": [0.5, 0.51, 0.54, 0.77]}, "highest_power_factor_over_relaxation_time_1e10_W_per_m_K2_s": {"300 K": 4.4, "600 K": 14, "900 K": 23}, "doping_at_that_power_factor_per_cm3": {"300 K": 5e+20, "600 K": 7e+20, "900 K": 9e+20}, "seebeck_coefficient_at_that_power_factor_microvolt_per_K": {"300 K": 37, "600 K": 58, "900 K": 67}, "overlap_of_these_bands_eV": 0.21}, "ground_state": {"method": "r²SCAN", "program": "dft", "energy_above_hull_meV_per_atom": 0, "magnetic_order": "none"}, "notes_on_the_results": {"notes": ["The undoped crystal's own electrons and holes change the coefficient by 10 μV/K or more up to 10²⁰ per cm³ at 300 K, up to 10²⁰ at 600 K and up to 10²⁰ at 900 K, and the second set's often at heavier doping and lower temperature too. Those values, of which some even have their sign reversed, hang on the overlap, and on giving electrons and holes the same relaxation time. r²SCAN can close a real gap.", "The bands have an overlap of 0.21 eV, against an overlap of 0.17 eV without spin–orbit coupling. A narrow gap or an overlap can change much with the method, and these results with it. r²SCAN puts empty f bands too low and filled ones too high, so these results would be unreliable if the narrow f bands of La lay near a band edge, which this calculation doesn't tell.", "Within 0.3 eV of their top, the valence bands have maxima at a point near k = (0.03, 0, 0.04) (one valley, with one spin). Here k is in the reciprocal axes of the conventional cell. Valleys with a barrier of under 15 meV between them count as one. Where the coupling parts the spins, a valley that is named for a point may lie beside it. Where two bands cross, the interpolation can make the crossing look like a valley.", "The sums count the calculated bands' states within 1.2 eV of the band edges, with BoltzTraP2's limit on the Fermi function's argument (fd._FD_XMAX) set to 60. For the second set, our script finds the mean squared velocity at each energy in bins of 0.005 meV, on up to eight randomly shifted k-meshes.", "BoltzTraP2 interpolated the bands from 731 k-points that symmetry leaves distinct, and misses further points near the edges by about 2 meV. The crystal's lattice planes lie up to 8.1 Å apart, so each k-point near a band edge was put on a line of 20 across the zone, at right angles to those planes. As a check, the sums were repeated with lines of half as many, and with a Fourier series that is smoother from one line to the next, and on a coarser mesh of the interpolated bands, each time with other random shifts. That changes the given tables of Seebeck coefficients and conductivities by 1% or less, with a coefficient's size taken as at least 86 μV/K and at most 500.", "If the real crystal has a gap, even HSE06 may leave it too narrow or closed, since the structure was relaxed without one, which can move the bonds that set it.", "The undoped values hang on the overlap, and the coefficient above all on the assumption that electrons and holes have the same relaxation time. At 300 and 600 K the two sets disagree even in its sign, so the bands alone don't settle it.", "The highest power factor is sought among the dopings of 10¹⁷ to 10²¹ per cm³ that give the coefficient the carriers' own sign, and leave the Fermi level within 0.5 eV of the overlap. At 300, 600 and 900 K its coefficient is under 100 μV/K in size, so the carriers' own conduction of heat would leave a poor thermoelectric.", "The remaining notes are on the crystal's structure and ground state.", "The ground state's bands, in r²SCAN, touch or overlap only slightly, and that functional can close a real gap."]}, "run_times": {"this_property": ["r²SCAN+SOC single point with band energies, 4 runs (6 atoms, 405 k-points): from 23 s (bands at 42 k-points) to 40 s (bands at 171 k-points) on 16 vCPUs (AMD EPYC), summing to 2.0 min.", "r²SCAN+SOC single point with band energies, 2 runs (6 atoms, 405 k-points): 4.9 min (bands at 200 k-points) and 8.0 min (bands at 201 k-points) on 4 vCPUs (Intel Xeon).", "BoltzTraP2, band interpolation and Boltzmann transport, 4 runs (6 atoms, 26 bands): from 56 s to 2.5 min (both of those: 731 irreducible k-points) on 4 vCPUs, summing to 6.7 min.", "BoltzTraP2, band interpolation and search for valleys (6 atoms, 26 bands, 336 irreducible k-points): 22 s on 4 vCPUs (Intel Xeon).", "Together these used 1.9 vCPU-hours."]}}